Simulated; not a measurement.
{"formula": "Ag6SiO4(SO4)", "space_group": "I4_1/amd", "property": "core-level shift in X-ray photoemission", "of": {"line": "Si 2p", "reference": "silicon, in space group 227"}, "method": {"name": "r²SCAN without spin–orbit coupling, with a core electron taken out of one atom in a supercell of 128 atoms, and the valence electrons relaxed (ΔSCF). Our own script subtracts the reference crystal's result", "program": "VASP 6.6.1, with our DFT code and pydefect 0.10.1 for a charged supercell's images", "known_error": "In our tests on 16 lines of oxides with a gap, 11 shifts were 0.4 to 1.5 eV above the measured ones, by 1.1 on average, and the others, which were Ti's and those of the narrow-gap Bi₂O₂Se, were up to 0.8 below them."}, "notes": ["Where Si is bonded to oxygen or fluorine, as here, its line is less sure than usual. In our tests on oxides, a second code's shifts differed from VASP's by 0.3 to 0.5 eV.", "Counted from the valence band's top, as the known error's measurements of such crystals are too, a shift tells as much of that top as of the atom's charge. Counted from the Fermi level, as most spectra are, the line would lie higher by up to that top's real distance from the conduction band. The top is r²SCAN's, whose error differs between kinds of state, so a small shift between two crystals with unlike tops may be the functional's.", "The reference is counted from its valence band's top, so the shift is higher than it would be from its Fermi level, by up to its gap. The reference's hole is corrected for its periodic images, and that is subtracted with it.", "A positive shift is a higher binding energy than the reference's. The initial-state part is from the level's depth in the ground state, and the screening part is positive where the hole is screened less well than in the reference. Satellites, vibrations and surfaces are left out.", "The level's depth is from the crystal's own cell, and the screening part from two runs of the supercell with the same settings, with the hole and without. There the hole's atom is a species of its own, and the others may have softer PAW files.", "The reference was calculated at its measured structure.", "The remaining notes are on the crystal's structure and ground state.", "r²SCAN puts Cu's and Ag's filled d levels too high, so such a compound's gap is typically 0.8 to 1.5 eV too narrow, and can close."], "caution": "Some of these results are doubtful; see the notes after them.", "values": {"binding_energy_from_the_valence_band_top_eV": 100.12, "binding_energy_shift_eV": 1.33, "initial_state_part_eV": 0.04, "screening_part_eV": 1.29, "counted_from": "the valence band's top", "reference_counted_from": "the valence band's top"}, "structure": {"origin_choice": 2, "cell": {"a": 6.934, "c": 18.055}, "sites": [["Ag", "8e", 0, 0.25, 0.1095], ["Ag", "16f", 0.2067, 0, 0], ["Si", "4a", 0, 0.75, 0.125], ["S", "4b", 0, 0.25, 0.375], ["O", "16h", 0, 0.0543, 0.8237], ["O", "16h", 0, 0.0749, 0.4224]], "relaxed_in": "r²SCAN", "starting_structure": "a measured one from the Crystallography Open Database"}, "ground_state": {"method": "r²SCAN", "program": "our DFT code", "energy_above_hull_meV_per_atom": 0, "magnetic_order": "none"}, "notes_on_the_results": {"notes": ["The permittivity couldn't be calculated, so the supercell is left charged, with no correction for that. The energies may be too low by 0.1 to 0.3 eV."]}, "run_times": {"this_property": ["Our DFT code, r²SCAN DFPT permittivity and Born charges with their ground state (2 atoms, 9×9×9 k-mesh, further k-points of its own for the field's response): 3 s on 4 vCPUs (AMD EPYC).", "pydefect, image-charge correction: 2 s on 4 vCPUs (AMD EPYC).", "Its runs, timed or not, include those on its reference."]}}